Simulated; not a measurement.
{"formula": "PbSCl", "space_group": "C2/m", "property": "spin–orbit splittings at the band edges", "method": {"name": "r²SCAN with spin–orbit coupling", "program": "dft", "known_error": "In our tests on 11 semiconductors with no atom heavier than tellurium, r²SCAN's split-off energies were typically 5% under the measured ones (in Carrier and Wei, arXiv:cond-mat/0403409), while its gaps are usually too narrow, and its spin splittings have had only one test against measurement (Sakano et al., arXiv:1205.3005)."}, "notes": ["The bands, and so the gap, were made self-consistent with spin–orbit coupling, with no atom moved.", "The crystal has an inversion, which with time reversal keeps every level twofold, so no band's spins are split.", "Coordinates of k are in the reciprocal axes of the conventional cell.", "The remaining notes are on the crystal's structure and ground state.", "Without spin–orbit coupling, the gap in r²SCAN+rVV10 of a compound of Pb, Bi or Po can be far wider than the real one, as it is in PbTe and Bi₂Te₃.", "With spin–orbit coupling a gap in r²SCAN+rVV10 is usually too narrow, so it needn't be nearer the real one than the gap without."], "values": {"r²SCAN_gap_without_the_coupling_eV": 1.69, "r²SCAN_gap_with_the_coupling_eV": 1.48, "valence_top_at": "zone-boundary point k = (1, 0, −0.5)", "conduction_bottom_at": "near k = (0.89, 0, 0.39)", "valence_spin_splitting_meV": 0, "valence_spin_splitting_coefficient_α_eV_Å": 0, "conduction_spin_splitting_meV": 0, "conduction_spin_splitting_coefficient_α_eV_Å": 0}, "structure": {"cell": {"a": 9.436, "b": 4.451, "c": 7.95, "beta": 95.44}, "sites": [["Pb", "4i", 0.1734, 0, 0.249], ["S", "4i", 0.3976, 0, 0.535], ["Cl", "4i", 0.137, 0, 0.8456]], "relaxed_in": "r²SCAN+rVV10", "starting_structure": "a calculated one, made by putting other elements into a structure from the Materials Project or the Crystallography Open Database and relaxing it with the learned potential PET-OMat"}, "ground_state": {"method": "r²SCAN+rVV10", "program": "dft", "energy_above_hull_meV_per_atom": 36, "magnetic_order": "none"}, "notes_on_the_results": {"notes": ["Without the coupling, neither edge is a threefold level that lies clear of the other bands, so no split-off energy is given."]}, "run_times": {"this_property": ["r²SCAN single point, 2 runs (6 atoms): 11 s (60 k-points) and 17 s (240 k-points) on 4 vCPUs (Intel Xeon).", "r²SCAN single point with band energies, 3 runs (6 atoms, 60 k-points): from 5 s (bands at 28 k-points) to 15 s (bands at 126 k-points) on 4 vCPUs (Intel Xeon), summing to 28 s.", "r²SCAN+SOC single point with band energies (6 atoms, 60 k-points, with a search for the band edges over many further k-points): 13 s on 16 vCPUs (Intel Xeon).", "Together these used 7.2 vCPU-minutes."]}}